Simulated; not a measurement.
{"formula": "Tb5NiPb3", "space_group": "P6_3/mcm", "property": "orbital make-up of the electronic states", "method": {"name": "r²SCAN, with Löwdin's projections of the states", "program": "our DFT code", "known_error": "In our tests on 61 crystals, our DFT code and VASP agreed within 0.05 eV on a centre and 1 point on a share nine times in ten, but another choice of orbitals often changes a share by 10 to 60% of itself, and typically moves a centre by 0.1 eV, or by 0.3 for an early metal's d and 0.7 for a metal's p."}, "notes": ["Our DFT code projects the states on free atoms' orbitals, made orthogonal by Löwdin's method, and our own script averages over energy, so counts and shares are approximate.", "A shell's centre is the mean energy of the middle 80% of its filled states, over all its element's atoms, and its marks are the means around their 10% and 90% points. Its count includes its share of the bonds, so a formally empty shell has one too.", "Energies are from the Fermi level, and states are counted down to −12 eV, or −17 for Tb 5d, Pb 6s and Pb 6p. A shell may have gaps between its marks, so its centre is a mean and needn't be a level. Weight in a distant band can pull a mark far out, and the centre too.", "Densities of states are of both spins, and are converged to about 5%, except beside narrow peaks and in dips. Those at the Fermi level are averaged over about 0.1 eV, so beside a steep edge they take in its tail.", "The rest of the states lies in shells that aren't named, such as most elements' outer s, or in no orbital, as between the atoms. Most metals' empty p shells aren't projected on, so their neighbours' counts and shares take in part of that weight.", "The d shell of Tb is wide enough to take in part of the neighbours' states, so its weight in the filled states and at the Fermi level can be too high.", "These states are calculated without spin–orbit coupling, which would split Pb 6p.", "The remaining notes are on the crystal's structure and ground state.", "Tb is calculated as trivalent, with its 4f electrons held in the core, so their moment and levels are left out. Its PAW file is pslibrary's, regenerated with an added f projector that was set by agreement with VASP.", "The ground state's values with spin–orbit coupling are our DFT code's without it, plus the changes that VASP finds in r²SCAN, since our DFT code can't add it with our PAW files that hold 4f electrons in the core."], "values": {"filled_shells": {"Tb 5d": {"electrons_per_atom": 2.0, "centre_eV": -1.94, "lower_mark_eV": -5.8, "upper_mark_eV": -0.4}, "Ni 3d": {"electrons_per_atom": 8.9, "centre_eV": -2.06, "lower_mark_eV": -2.6, "upper_mark_eV": -1.2}, "Pb 6s": {"electrons_per_atom": 1.5, "centre_eV": -8.85, "lower_mark_eV": -9.5, "upper_mark_eV": -7.1}, "Pb 6p": {"electrons_per_atom": 3.1, "centre_eV": -2.07, "lower_mark_eV": -3.7, "upper_mark_eV": -0.8}}, "states_at_the_fermi_level_per_eV_per_atom": 0.78, "mean_states_per_eV_per_atom_in_ranges_from_the_fermi_level": {"−1.5 to 0 eV": 0.63, "−0.3 to 0 eV": 0.38, "0 to 0.3 eV": 0.88, "0 to 1.5 eV": 0.78}, "shares_at_the_fermi_level_percent": {"Tb 5d": 75, "Pb 6p": 10, "Ni 3d": 6, "Pb 6s": 1, "the rest": 8}, "states_at_the_fermi_level_per_eV_per_atom_of_its_element": {"Tb 5d": 1.06, "Ni 3d": 0.44, "Pb 6s": 0.016, "Pb 6p": 0.23}}, "structure": {"cell": {"a": 9.138, "c": 6.748}, "sites": [["Tb", "4d", "1/3", "2/3", 0], ["Tb", "6g", 0.2372, 0, 0.25], ["Ni", "2b", 0, 0, 0], ["Pb", "6g", 0.6, 0, 0.25]], "relaxed_in": "r²SCAN", "starting_structure": "a calculated one from the Materials Project"}, "ground_state": {"method": "r²SCAN", "program": "our DFT code", "energy_above_hull_meV_per_atom": 18, "magnetic_order_without_4f_moments": "none"}, "notes_on_the_results": {"notes": ["Within 1.5 eV of the Fermi level the density of states, per eV and atom and averaged over about 0.1 eV, is highest (1.16) at the lower end of that range. Within 1.5 eV of the Fermi level it is lowest (0.25) at −0.25 eV."]}, "run_times": {"this_property": ["Our DFT code, r²SCAN single point with density of states (18 atoms, 150 k-points, 810-point k-mesh for the density of states): 67 s on 16 vCPUs (AMD EPYC)."]}}